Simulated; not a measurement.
{"formula": "RbKSnO3", "space_group": "C2/c", "property": "spin–orbit splittings at the band edges", "method": {"name": "r²SCAN with spin–orbit coupling", "program": "dft", "known_error": "In our tests on 11 semiconductors with no atom heavier than tellurium, r²SCAN's split-off energies were typically 5% under the measured ones (in Carrier and Wei, arXiv:cond-mat/0403409), while its gaps are usually too narrow, and its spin splittings have had only one test against measurement (Sakano et al., arXiv:1205.3005)."}, "notes": ["The bands, and so the gap, were made self-consistent with spin–orbit coupling, with no atom moved.", "The crystal has an inversion, which with time reversal keeps every level twofold, so no band's spins are split.", "Coordinates of k are in the reciprocal axes of the conventional cell.", "The remaining notes are on the crystal's structure and ground state.", "The gap in r²SCAN is typically 20 to 30% too narrow, by our tests."], "structure": {"cell": {"a": 6.322, "b": 12.509, "c": 5.759, "beta": 100.5}, "sites": [["Rb", "4e", 0, 0.2522, 0.25], ["K", "4e", 0, 0.5886, 0.25], ["Sn", "4e", 0, 0.9475, 0.25], ["O", "4e", 0, 0.7923, 0.25], ["O", "8f", 0.1999, 0.035, 0.4946]], "relaxed_in": "r²SCAN", "starting_structure": "a calculated one from the Alexandria database"}, "values": {"r²SCAN_gap_without_the_coupling_eV": 2.81, "r²SCAN_gap_with_the_coupling_eV": 2.81, "valence_top_at": "near k = (0, 0.33, 0)", "conduction_bottom_at": "Γ", "valence_spin_splitting_meV": 0, "valence_spin_splitting_coefficient_α_eV_Å": 0, "conduction_spin_splitting_meV": 0, "conduction_spin_splitting_coefficient_α_eV_Å": 0}, "ground_state": {"method": "r²SCAN", "program": "dft", "energy_above_hull_meV_per_atom": 0, "magnetic_order": "none"}, "notes_on_the_results": {"notes": ["Without the coupling, neither edge is a threefold level that lies clear of the other bands, so no split-off energy is given."]}, "run_times": {"this_property": ["r²SCAN+SOC single point with band energies (12 atoms, 45 k-points, with a search for the band edges over many further k-points): 10 s on 16 vCPUs (Intel Xeon)."]}}